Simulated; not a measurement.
{"formula": "NpPd3", "space_group": "P6_3/mmc", "property": "a calculation that gave no result", "of": {"calculation": "relaxation and ground state"}, "method": {"name": "r²SCAN", "program": "dft"}, "structure": {"left_out_as_possibly_compressed": true, "relaxed_in": null, "starting_structure": "a calculated one from the Materials Project"}, "notes_on_the_results": {"notes": ["The electrons settled in another state when the bands were calculated."]}, "run_times": {"relaxation_and_ground_state": ["r²SCAN single point, 4 runs (16 atoms, spin-polarised): from 74 s (48 k-points) to 2.6 min (144 k-points, light settings) on 4 vCPUs (AMD EPYC), summing to 8.0 min.", "r²SCAN single point, 8 runs (spin-polarised): from 63 s (16 atoms, 405 k-points) to 66 min (32 atoms, 72 k-points, light settings) on 16 vCPUs (AMD EPYC), summing to 1.9 h.", "r²SCAN single point, 3 runs (32 atoms, spin-polarised): from 18 min (72 k-points, light settings) to 1.8 h (160 k-points) on 32 vCPUs (Intel Xeon), summing to 2.7 h.", "r²SCAN relaxation (16 atoms, 196 k-points, spin-polarised, 6 steps): 2.6 min on 16 vCPUs (AMD EPYC).", "r²SCAN relaxation, 6 runs (32 atoms, spin-polarised): from 1.7 h (72 k-points, 6 steps) to 4.7 h (160 k-points, 6 steps) on 32 vCPUs, summing to 18 h.", "r²SCAN relaxation, with its SCF unconverged, 6 runs (32 atoms, spin-polarised): from 7.7 min (72 k-points) to 50 min (160 k-points) on 16 vCPUs, summing to 2.0 h.", "r²SCAN single point, with its SCF unconverged, 3 runs (32 atoms, spin-polarised): from 8.3 min (72 k-points, light settings) to 19 min (160 k-points) on 16 vCPUs (AMD EPYC), summing to 40 min.", "r²SCAN single point with band energies, with its SCF unconverged, 6 runs (32 atoms, 160 k-points, bands at 152 k-points, spin-polarised): 13 to 47 min each on 16 vCPUs, summing to 2.9 h.", "r²SCAN single point with band energies, 3 runs (32 atoms, 160 k-points, bands at 152 k-points, spin-polarised): 84 min to 3.1 h each on 32 vCPUs (Intel Xeon), summing to 6.3 h.", "Together these used 984 vCPU-hours."]}}